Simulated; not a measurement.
{"film": "amorphous In–Ga–Sn oxide (In:Ga:Sn = 4:1:1)", "defect": "one added H", "series": "Added H atoms in amorphous In–Ga–Sn oxide (In:Ga:Sn = 4:1:1), from site to site", "method": "Plane-wave PAW DFT in our DFT code, at the one k-point (¼, ¼, ¼) and at the film's own fixed lattice. r²SCAN found the structures, with the middle of a smooth cutoff at 330 eV in the searches and then at 540 eV. HSE06, DD-PBE0 and HISS are single points at those structures, at 510 eV. DD-PBE0 has 1/ε∞ = 0.254 of exact exchange, by the film's calculated ε∞, and HISS is a double range-separated hybrid. An even number of electrons was relaxed without spin, and then tested for a lower magnetic state in r²SCAN, but in the hybrids only at saddles with a narrow gap. \"HSE06, relaxed\" is no single point, but has each structure converged again in HSE06. At each charge DFT relaxed starting structures about the site, and for a full shell that stayed there a learned potential proposed more. The lowest form at the site was taken, which needn't be the lowest in the cell. Where hops were searched, it then settled, step by step, into any lower minimum that it reaches with its electrons kept, either over less than 0.2 eV or, if that minimum is no hop away, by a way no higher than its lowest hop. Values are for the settled form unless they say otherwise. H was searched throughout one sphere, of radius 3.5 Å about an O, so its forms lie at different places. At +1 it's a hydroxyl. At −1 it was searched as H⁻ on metal, and separately as a hydroxyl beside two electrons that metals trap within 4.2 Å of the H, and a level takes the lower of those in each method unless it says otherwise. That second search mostly began by drawing two metals together as the O between them made way, or by making room for a lone pair on any Sn, Sb or Ge. It had no learned potential, hops or settling, so how fast its form arises is unknown, and charge 0 wasn't started from it. A formation energy has the Fermi level at the conduction edge, counts O from ½O₂ and H from ½H₂ at rest, and has Kumagai and Oba's correction for a charge's images. A level (q/q′) is the Fermi level at which those charges tie. Levels are counted from the same method's conduction edge in the perfect cell, with its atoms at rest, so a negative one is in the gap and a positive one in the band. That edge is at Γ, from a 2×2×2 mesh. Electrons that spread over more than a quarter of the atoms are the band's, and give no value. Atoms' shares and charges, lengths and harmonic wavenumbers are r²SCAN's. A free energy adds the ideal gas and three modes for each atom that comes or goes, and no other change in the film's vibrations or edges. To see whether the glass itself had relaxed, each full shell's form was undone, with any missing O put back in the best of up to 25 holes. A form one hop away wasn't, and may include such a gain. It's the end of one of the lowest few hops, and others may end lower. A metal counts as bonded to O and to H within 2.65 and 2.45 Å for In, 2.35 and 2.2 Å for Ga and 2.6 and 2.35 Å for Sn. A bond to O is broken or made if it passes that by 0.15 Å on both sides. Coordinates are in Å from the O, the vacant site, the H or the middle of two H.", "film's_making": "The film is modelled by 6 cubic and periodic cells of 155 atoms, with no surface and no hydrogen of their own. They're fully oxidised (In at +3, Ga at +3, Sn at +4), so no cation dopes them, and they have no carriers. A learned potential cooled each from a melt, at 30 K/ps from 1,900 to 700 K, at no pressure. Its cations began mixed at random, and cells so small can't show whether they would separate. r²SCAN relaxed the cells to zero pressure, though a cube keeps a shear stress, mostly of 1 to 2 GPa, and aged them: it put a vacancy (neutral, and +2) or a proton at each O, or a hydride beside each metal atom, relaxed, undid that and relaxed again, and kept forms that were over 0.04 eV lower with no O–O or metal–metal bond. A wider search can still find lower ones. A sputtered or ALD film isn't made so, and its structure may differ.", "known_errors": "A random sample of defects was repeated, across some tens of amorphous oxides of In or Sn with various other cations. At the same structures, 34 r²SCAN levels differed in VASP by 0.03 eV, and 70 formation energies by 0.05 (root mean squares; 2 and 4% of the gap). From each method's conduction edge, 136 levels lay on average 0.53 eV higher in r²SCAN than in the RPA with G₀W₀'s edge, and 0.38 higher in HSE06 (20 and 14% of G₀W₀'s gap). DD-PBE0's and HISS's differed from the RPA's by 2 and 4% of it (root mean squares), though their gaps are 19 and 23% wider. None of those was a one-electron level, or that of a hydroxyl's own search. At 16 sites in ten oxides with other cations than In, Ga and Zn, about 50% more starts were added to r²SCAN's search for a hydroxyl at −1. Fourteen kept their energy within 0.05 eV. One came out 0.09 eV higher, and one 0.74 lower, which lowers its level by about a third of r²SCAN's gap. The following tests are of the same methods in amorphous In–Ga–Zn oxides. At 34 sites r²SCAN's search was repeated with twice the effort and another seed. Of their 60 forms, 49 kept their energy within 0.05 eV. Seven came out lower, by up to 0.4 eV (about 30% of r²SCAN's gap), and four higher, by up to 0.75. Forms in five compositions were relaxed again in cells eight times as large, in r²SCAN at the lower cutoff and with no new search. Some bare vacancies then gave their electrons to the band, and fell by 0.4 to 1.5 eV (30% of r²SCAN's gap or more), so the small cell can hold forms that a film wouldn't. They were all three neutral ones whose filled level lay within 0.3 eV of the conduction edge, three of 13 from there to 0.7, and seven of nine at +1 within 0.6, but none of 13 deeper forms. With electrons kept at the defect, 39 levels moved by 0.05 eV (root mean square; 4% of that gap), and 81 formation energies by 0.06, but 20 others, in which more than five atoms move over 0.5 Å, by 0.18 (15%). Those tests were made before the hydroxyl was searched at −1. With about twice the starts its energy stayed within 0.05 eV at 17 of 24 sites, fell at six, by up to 0.3 eV (about 25% of r²SCAN's gap), and rose at one, by 0.4. A site then also starts from the whole cell's other minima, which lowered about one in eight, by a median of 0.3 eV and up to 1.2. Others may be missed by as much. In cells eight times as large, 20 forms with two electrons trapped beside one H were relaxed again too. Five of the nine whose filled level lay over r²SCAN's conduction edge or within 0.3 eV of it gave them to the band, but none of 11 deeper ones. With their electrons kept, their levels moved by 0.05 eV (root mean square; 3% of r²SCAN's gap). With the hydroxyl, 13 r²SCAN levels differed in VASP by 0.02 eV (2% of the gap), and 11 lay on average 0.57 eV over the RPA's, HSE06's 0.36 over, DD-PBE0's 0.04 under and HISS's 0.06 over (19, 12, 1 and 2% of G₀W₀'s gap). The correction for images puts its whole charge at the H, which by a model of two point charges lowers its level by about 0.02 eV.", "lab_check": "Nothing that this method gives for defects in this film has been checked against measurements. Against six measured amorphous oxides with Sn or Mg, HSE06's gaps were on average 31% too narrow, and HISS's and DD-PBE0's 12 and 15% off (root mean squares). What follows is of the same method in oxides of In, Ga and Zn alone. We found no measured thermodynamic level or formation energy of this defect in an amorphous film, so those and their trends with composition are unchecked. r²SCAN and HSE06 make H a shallow donor in crystalline ZnO, In₂O₃ and β-Ga₂O₃, as H or muonium is observed to be, while DD-PBE0 and HISS put its (+1/−1) level 0.3 eV under β-Ga₂O₃'s conduction edge. In dense amorphous InGaZnO₄ each method makes the lowest H⁺ stabler than the lowest H⁻ up to the conduction edge, in all eight cells, and in HSE06 no neutral atom was stable at any of 58 sites, as measured carriers and muons imply. A hydroxyl beside two trapped electrons, which was searched after that check, is stabler than the cell's lowest H⁺ at the edge in one of them in DD-PBE0 and HISS, and in none in r²SCAN or HSE06. With no bar set, H⁻'s filled level there (at the 50 or so sites where it stood out from the valence band) was on average 27% shallower in HSE06 than a measured state that grows with H but may be OH's, and 3 to 6% deeper in HISS and DD-PBE0. Five of hydrogen's harmonic wavenumbers in crystalline ZnO and In₂O₃ were 5.3% from measured ones in r²SCAN (root mean square, with the stretches' anharmonicity taken out), which just misses our bar of 5%. HSE06's gap of amorphous InGaZnO₄ is 21% under measured ones, and DD-PBE0's and HISS's are 8 to 9% over.", "cell": {"atoms": "In40 Ga10 Sn10 O95", "side_Å": 12.74, "film's_density_g/cm³": 6.61}, "site": "cell 2, site 61, an O that was chosen at random, apart from its cell's others", "cell's_gap_eV": {"r²SCAN": 1.25, "HSE06": 2.23, "DD-PBE0": 2.96, "HISS": 3.17, "HSE06, relaxed": 2.31}, "calculated_static_permittivity_in_the_correction": 15.8, "charges": [{"charge": "+1", "starting_structures": "65, of which 19 went to another place or bonding", "hydrogen_is": "a hydroxyl", "hydrogen": [{"nearest_O_Å": 1.0, "next_O_Å": 1.61, "between_those_O_Å": 2.6, "nearest_O's_metals": "In at 2.11 Å (5 O), In at 2.21 Å (6 O)", "Bader_charge_e": 0.6}], "from_the_chosen_site_Å": 5.86, "film's_change": {"furthest_move": "O by 0.63 Å", "move_over_0.5_Å": "2 O and 1 In", "bonds_broken": "1 In–O and 1 Sn–O", "bonds_made": "1 In–O"}, "atoms_within_3.5_Å_xyz": "H 0.00 0.00 0.00; O 0.36 -0.55 -0.75; O -0.45 1.09 1.09; Ga -0.39 2.32 -0.36; In 1.71 -1.73 0.35; O -1.91 1.24 -0.95; In -1.30 -0.48 -2.22; In 1.54 1.49 1.81; In -2.55 0.64 1.29; O 1.79 -0.59 2.25; O 0.00 -2.84 0.77; O 0.79 2.31 -1.79; In -1.96 -2.80 -0.05; O 2.96 1.75 0.08", "H's_wavenumbers_cm⁻¹": [2967, 1302, 939], "formation_energy_eV": {"r²SCAN": -1.52, "HSE06": -1.47, "DD-PBE0": -1.16, "HISS": -1.26, "HSE06, relaxed": -1.4}, "of_which_the_images'_correction_in_r²SCAN_eV": 0.07, "to_add_for_a_free_energy_eV": {"for its H, against 0.05 bar of H₂": {"100 °C": 0.44}}}, {"charge": "0", "searched_without": "any start from the hydroxyl beside trapped electrons, which with one electron may be a form too, and the lowest", "starting_structures": "2, of which 2 gave electrons to the conduction band", "no_form": "r²SCAN found none here, and the hybrids weren't tried."}, {"charge": "−1", "searched_as": "H⁻ on metal", "starting_structures": "45, of which 9 went to another place or bonding and 18 gave electrons to the conduction band", "hydrogen_is": "H on metal", "hydrogen": [{"nearest_O_Å": 2.581, "its_metals": "In at 1.85 Å (6 O), In at 1.99 Å (5 O)", "Bader_charge_e": -0.47}], "from_the_chosen_site_Å": 6.18, "film's_change": {"furthest_move": "O by 1.27 Å", "move_over_0.5_Å": "9 O, 1 Ga, 1 In and 1 Sn", "bonds_broken": "5 In–O and 1 Ga–O", "bonds_made": "7 In–O and 1 Ga–O"}, "atoms_within_3.5_Å_xyz": "H 0.00 0.00 0.00; In -0.16 -1.84 -0.02; In -0.61 1.86 -0.33; Ga 1.81 0.16 -1.63; O 0.47 -0.86 -2.39; O 2.11 -1.45 -0.49; O 0.59 2.10 1.43; O 0.05 -1.48 2.17; O 0.97 1.84 -1.70; O -2.26 -1.46 -0.61; O -2.44 1.29 0.43; In 0.76 0.35 2.87; O 3.08 1.22 -0.36; O -1.77 1.43 -2.46; Sn -3.18 0.37 -1.20", "H's_wavenumbers_cm⁻¹": [1574, 771, 712], "highest_filled_Kohn–Sham_level_with_over_8%_on_H,_where_near_or_over_the_valence_edge_eV": {"r²SCAN": -0.86, "HSE06": -1.7, "DD-PBE0": -2.41, "HISS": -2.49, "HSE06, relaxed": -1.78}, "formation_energy_eV": {"r²SCAN": 1.68, "HSE06": 1.57, "DD-PBE0": 1.25, "HISS": 1.23, "HSE06, relaxed": 1.52}, "of_which_the_images'_correction_in_r²SCAN_eV": 0.08}, {"charge": "−1", "searched_as": "a hydroxyl beside two trapped electrons", "starting_structures": "130, of which 89 gave electrons to the conduction band, 9 went to another place or bonding and 4 trapped their charge elsewhere in the film", "hydrogen_is": "a hydroxyl", "hydrogen": [{"nearest_O_Å": 0.966, "next_O_Å": 2.42, "between_those_O_Å": 3.1, "nearest_O's_metals": "In at 2.12 Å (5 O), In at 2.16 Å (5 O)", "Bader_charge_e": 0.57}], "trapped_electrons": {"of_the_highest_filled_level": "Sn with 4 O has 30% (and gains 0.87 e)"}, "from_the_chosen_site_Å": 3.27, "film's_change": {"furthest_move": "O by 1.49 Å", "move_over_0.5_Å": "2 O and 1 Ga", "bonds_broken": "1 Ga–O and 1 Sn–O", "bonds_made": "3 In–O"}, "atoms_within_3.5_Å_xyz": "H 0.00 0.00 0.00; O -0.72 -0.37 0.52; O 0.20 2.29 -0.78; O 2.09 -1.13 0.86; In -1.42 1.24 1.78; O 0.76 1.54 1.99; In -2.22 -1.21 -0.74; O -1.14 -0.20 -2.38; In 0.71 1.01 -2.45; Sn 0.70 -2.68 0.85; O 2.14 -0.50 -2.07; Ga 2.45 0.42 1.76; O 0.44 -2.82 -1.42; O 2.87 1.71 0.43; Sn 1.40 3.09 0.67; O -2.45 2.43 0.49", "H's_wavenumbers_cm⁻¹": [3740, 872, 496], "trapped_electrons'_Kohn–Sham_level_eV": {"r²SCAN": 0.26, "HSE06": -0.09, "DD-PBE0": -0.74, "HISS": -0.42}, "formation_energy_eV": {"r²SCAN": 0.91, "HSE06": 0.68, "DD-PBE0": 0.37, "HISS": 0.37}, "of_which_the_images'_correction_in_r²SCAN_eV": 0.09, "relaxed_at_+1,_in_r²SCAN_at_the_lower_cutoff": {"over_the_form_given_at_+1_eV": 1.12, "film's_furthest_atom_from_its_first_place_Å": 0.45}}], "level_(+1/−1)_from_the_conduction_edge_eV": {"r²SCAN": 1.21, "HSE06": 1.08, "DD-PBE0": 0.76, "HISS": 0.81}, "that_level_with_each_form_at_−1_eV": {"searched as H⁻ on metal": {"r²SCAN": 1.6, "HSE06": 1.52, "DD-PBE0": 1.2, "HISS": 1.24, "HSE06, relaxed": 1.46}, "searched as a hydroxyl beside two trapped electrons": {"r²SCAN": 1.21, "HSE06": 1.08, "DD-PBE0": 0.76, "HISS": 0.81}}, "stable_charge_at_the_conduction_edge,_before_any_hop": {"r²SCAN": "+1", "HSE06": "+1", "DD-PBE0": "+1", "HISS": "+1"}, "those_methods_agree_on_it": true, "notes": ["At charge +1, it settled outside the places or the bonding that were searched, and the values are for where it went.", "In the first form at −1, it settled outside the places or the bonding that were searched, and the values are for where it went.", "In the first form at −1, the film doesn't go back once the defect is undone, but in r²SCAN stays 0.39 eV over where it began.", "In the second form at −1, in r²SCAN and HSE06, the highest filled level lies over the conduction edge or within 0.3 eV of it, so in a larger cell the band may take its electrons.", "In the second form at −1, relaxing in HSE06 led to another structure, with a move of 0.7 Å, so that has no value."], "note_on_the_runs": "A run of rough relaxations has up to four, with the time of all and the steps of the longest.", "run_times": ["rough r²SCAN relaxations of a search, in our DFT code, 73 runs (155 to 156 atoms): 55 to 2,027 s each on 4 vCPUs (AMD EPYC, Intel Xeon).", "relaxations with a learned potential, and not DFT, 2 runs (156 atoms): 7 s each on one shared H100.", "r²SCAN relaxation and single point, in our DFT code, 5 runs (155 to 156 atoms): 159 to 737 s each on 8 vCPUs (AMD EPYC, Intel Xeon).", "single points in HSE06, DD-PBE0, HISS, with the search for lower states, in our DFT code, 4 runs (155 to 156 atoms): 52 to 58 s each on one H100.", "HSE06 relaxation and single point, in our DFT code, 4 runs (155 to 156 atoms): 25 to 31 s each on one H100.", "r²SCAN force constants by finite differences, in our DFT code, 3 runs (156 atoms): 229 to 484 s each on 8 vCPUs (AMD EPYC, Intel Xeon).", "the molecule H₂ in each method, in our DFT code (2 atoms): 42 s on one H200.", "single points in r²SCAN, HSE06, DD-PBE0, HISS, with the search for lower states, in our DFT code (155 atoms): 131 s on one H100.", "single points in HSE06, with the search for lower states, in our DFT code (155 atoms): 38 s on one H100."]}